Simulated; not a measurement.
{"formula": "CuCr4SnSe8", "space_group": "F-43m", "property": "relaxed structure and formation energy", "method": {"name": "r²SCAN", "program": "dft", "known_error": "On magnetic metals in our tests, it missed measured formation enthalpies by 0.08 eV per atom and volumes by 2% on average. Its competing phases and elements may have used one too. Put on one zero, their energies agreed within 0.13 meV per atom in nine of ten, but about one magnetic run in fifty ended in another state."}, "notes": ["A learned potential took the relaxation's first steps, and DFT finished it. No distortion of lower symmetry was looked for, except any that an order of spins or orbitals brings, so the crystal may be unstable against one.", "The values with spin–orbit coupling rest on a further run, with no atom moved and the spins started along c. All the others leave it out.", "The hull is built from a list of measured and predicted phases of these elements, in the same method. Most of those were relaxed by a learned potential and then loosely by DFT, which in a few left the potential's cell as it was.", "In our tests the cohesive energies of 22 transition metals missed by 0.4 eV per atom on average, and a compound carries its elements' errors in proportion.", "The states at the Fermi level are averaged over about 0.1 eV.", "A label such as Se1 counts that element's sites, in the structure's order.", "Our list of phases has no other structure of this formula, so none was compared.", "Without a U, r²SCAN can turn an insulating sulfide or selenide with moments into a metal, as r²SCAN did GaV₄S₈ in our tests, though most such metals had no gap in HSE06 either.", "r²SCAN can give a metal moments that are too large, or that the real one lacks, and can choose the wrong order."], "structure": {"cell": {"a": 10.699}, "sites": [["Cu", "4a", 0, 0, 0], ["Cr", "16e", 0.6301, 0.6301, 0.6301], ["Sn", "4c", 0.25, 0.25, 0.25], ["Se", "16e", 0.3915, 0.3915, 0.3915], ["Se", "16e", 0.8669, 0.8669, 0.8669]], "relaxed_in": "r²SCAN", "before_relaxation": {"source": "a calculated one, made by putting other elements into a structure from the Materials Project or the Crystallography Open Database and relaxing it with the learned potential PET-OMat", "space_group": "F-43m", "cell": {"a": 10.74}, "sites": [["Cu", "4a", 0, 0, 0], ["Cr", "16e", 0.6298, 0.6298, 0.6298], ["Sn", "4c", 0.25, 0.25, 0.25], ["Se", "16e", 0.3932, 0.3932, 0.3932], ["Se", "16e", 0.866, 0.866, 0.866]]}}, "values": {"formation_energy_eV_per_atom": -0.699, "energy_above_hull_meV_per_atom": 19, "cohesive_energy_eV_per_atom": 3.65, "band_gap_eV": 0.0, "states_at_fermi_level_per_eV_per_atom": 0.28, "unenhanced_sommerfeld_coefficient_mJ_per_K2_per_mol_of_atoms": 0.66, "density_g_per_cm3": 5.54, "volume_Å3_per_atom": 21.87, "magnetic_order": "ferromagnetic", "kind_of_order_is_decided_in_this_method": true, "net_moment_μB_per_formula_unit": 11.94, "formation_energy_with_spin_orbit_eV_per_atom": -0.696, "band_gap_with_spin_orbit_eV": 0.0, "states_at_fermi_level_with_spin_orbit_per_eV_per_atom": 0.28, "dimensions_of_bonding": 3, "is_polar": false, "nearest_neighbours_Å": {"Cu–Se": 2.47, "Cr–Se": 2.53, "Sn–Se": 2.62}, "neighbours": {"Cu": "4 Se at 2.47 Å [CuSe₄ tetrahedron]", "Cr": "6 Se (3 at 2.53 and 3 at 2.57 Å) [CrSe₆ octahedron, angles 79 to 96°]", "Sn": "4 Se at 2.62 Å [SnSe₄ tetrahedron]", "Se1": "3 Cr at 2.57 Å and 1 Sn at 2.62 Å", "Se2": "1 Cu at 2.47 Å and 3 Cr at 2.53 Å"}, "shortest_distances_of_other_pairs_Å": {"Cr–Cr": 3.63}, "lowest_mixture_of_other_formulas": [{"formula": "CuCr2Se4", "space_group": "Fd-3m", "share_of_atoms": 0.5, "formation_energy_eV_per_atom": -0.709, "structure_is_from": "the Materials Project"}, {"formula": "Cr2Se3", "space_group": "R-3", "share_of_atoms": 0.357, "formation_energy_eV_per_atom": -0.834, "structure_is_from": "the Materials Project"}, {"formula": "SnSe", "space_group": "Pnma", "share_of_atoms": 0.143, "formation_energy_eV_per_atom": -0.455, "structure_is_from": "the Materials Project"}], "energy_above_that_mixture_meV_per_atom": 19}, "notes_on_the_results": {"notes": ["Through its 4 Se, Cu shares corners with 12 Cr. Through its 6 Se, Cr shares edges with 6 Cr, and corners with 3 Cu and 3 Sn. Through its 4 Se, Sn shares corners with 12 Cr.", "The formation energy is relative to fcc Cu, antiferromagnetic bcc Cr, grey Sn and trigonal Se."]}, "run_times": {"relaxation_and_ground_state": ["The learned potential PET-OMat, first guess at the structure, which DFT may not use (14 atoms): 10 s on 4 vCPUs (AMD EPYC).", "r²SCAN single point, 3 runs (14 atoms): from 16 s (6×6×6 k-mesh, light settings) to 28 s (6×6×6 k-mesh, spin-polarised, light settings) on 4 vCPUs (AMD EPYC), summing to 63 s.", "r²SCAN single point, 9 runs (spin-polarised): from 17 s (14 atoms, 7×7×7 k-mesh) to 70 s (28 atoms, 256 k-points) on 16 vCPUs (AMD EPYC), summing to 5.8 min.", "r²SCAN relaxation, 3 runs (spin-polarised, 5 steps): from 18 s (14 atoms, 5×5×5 k-mesh) to 45 s (28 atoms, 64 k-points) on 16 vCPUs (AMD EPYC), summing to 1.7 min.", "r²SCAN single point with band energies (14 atoms, 8×8×8 k-mesh, bands at 47 k-points, spin-polarised): 34 s on 16 vCPUs (AMD EPYC).", "r²SCAN single point with density of states (14 atoms, 4×4×4 k-mesh, 8×8×8 k-mesh for the density of states, spin-polarised): 15 s on 16 vCPUs (AMD EPYC).", "r²SCAN+SOC single point with density of states (14 atoms, 4×4×4 k-mesh, 8×8×8 k-mesh for the density of states): 4.5 min on 16 vCPUs (AMD EPYC).", "Together these used 3.5 vCPU-hours."]}}